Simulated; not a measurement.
{"formula": "Cs2Cu3HgF12", "space_group": "C2/m", "property": "relaxed structure and formation energy", "method": {"name": "r²SCAN", "program": "dft", "known_error": "On oxides and halides in our tests, it missed measured formation enthalpies by 0.07 eV per atom and volumes by 1% on average. Its competing phases and elements may have used any of our builds. Put on one zero, their energies agreed within 0.13 meV per atom in nine of ten, but about one magnetic run in fifty ended in another state."}, "notes": ["A learned potential took the relaxation's first steps, and DFT finished it. No distortion of lower symmetry was looked for, except any that an order of spins or orbitals brings, so the crystal may be unstable against one.", "The values with spin–orbit coupling rest on a further run, with no atom moved and the spins started along c. All the others leave it out.", "The hull is built from a list of measured and predicted phases of these elements, in the same method. Most of those were relaxed by a learned potential and then loosely by DFT, which in a few left the potential's cell as it was.", "In our tests the cohesive energies of 22 transition metals missed by 0.4 eV per atom on average, and a compound carries its elements' errors in proportion.", "The states at the Fermi level are averaged over about 0.1 eV.", "A label such as Cu1 counts that element's sites, in the structure's order.", "The formation energy is relative to bcc Cs, fcc Cu, solid Hg and F₂ molecules.", "Our list of phases has no other structure of this formula, so none was compared.", "Without a U, r²SCAN can turn an insulating oxide or halide with moments into a metal.", "r²SCAN can give a metal moments that are too large, or that the real one lacks, and can choose the wrong order."], "caution": "Some of these results are doubtful; see the notes after them.", "values": {"formation_energy_eV_per_atom": -2.086, "energy_above_hull_meV_per_atom": 0, "cohesive_energy_eV_per_atom": 3.42, "band_gap_eV": 0.0, "states_at_fermi_level_per_eV_per_atom": 0.22, "unenhanced_sommerfeld_coefficient_mJ_per_K2_per_mol_of_atoms": 0.52, "density_g_per_cm3": 5.23, "volume_Å3_per_atom": 15.6, "magnetic_order": "ferrimagnetic", "kind_of_order_is_decided_in_this_method": false, "net_moment_μB_per_formula_unit": 1.56, "formation_energy_with_spin_orbit_eV_per_atom": -2.083, "band_gap_with_spin_orbit_eV": 0.0, "states_at_fermi_level_with_spin_orbit_per_eV_per_atom": 0.21, "dimensions_of_bonding": 3, "is_polar": false, "nearest_neighbours_Å": {"Cu–F": 1.87, "Hg–F": 2.3, "Cs–F": 2.99}, "neighbours": {"Cs": "11 F at 2.99 to 3.50 Å [2 more F at 3.72 Å]", "Cu1 and Cu2": "6 F at 1.87 to 1.95 Å [CuF₆ octahedron, angles 85 to 95°]", "Hg": "6 F (4 at 2.30 and 2 at 2.32 Å) [HgF₆ octahedron, angles 79 to 101°]", "F1": "1 Cu at 1.87 Å, 1 Hg at 2.32 Å (Cu–F–Hg 120°) and 1 Cs at 2.99 Å", "F2 and F3": "2 Cu at 1.90 to 1.95 Å (145 to 146° apart) and 2 Cs at 3.25 to 3.37 Å", "F4": "1 Cu at 1.89 Å, 1 Hg at 2.30 Å (Cu–F–Hg 122°) and 2 Cs at 3.07 and 3.50 Å"}, "shortest_distances_of_other_pairs_Å": {"Cu–Hg": 3.64, "Cu–Cu": 3.67}, "lowest_mixture_of_other_formulas": [{"formula": "CsCu2F6", "space_group": "I4_1/amd", "share_of_atoms": 0.5, "formation_energy_eV_per_atom": -2.14, "structure_is_from": "the Materials Project"}, {"formula": "CsCuF4", "space_group": "P4/mmm", "share_of_atoms": 0.333, "formation_energy_eV_per_atom": -2.202, "structure_is_from": "our own calculations"}, {"formula": "HgF2", "space_group": "Fm-3m", "share_of_atoms": 0.167, "formation_energy_eV_per_atom": -1.614, "structure_is_from": "the Materials Project"}], "energy_above_that_mixture_meV_per_atom": -13}, "structure": {"cell": {"a": 12.643, "b": 7.433, "c": 7.273, "beta": 124.76}, "sites": [["Cs", "4i", 0.3837, 0, 0.6608], ["Cu", "2a", 0, 0, 0], ["Cu", "4e", 0.25, 0.25, 0], ["Hg", "2c", 0, 0, 0.5], ["F", "4i", 0.0992, 0, 0.3123], ["F", "4i", 0.3037, 0, 0.0309], ["F", "8j", 0.1041, 0.1914, 0.0007], ["F", "8j", 0.149, 0.2262, 0.6844]], "relaxed_in": "r²SCAN", "before_relaxation": {"source": "a calculated one from the Alexandria database", "space_group": "R-3m", "cell": {"a": 7.485, "c": 18.255}, "sites": [["Cs", "6c", 0, 0, 0.3857], ["Cu", "9d", 0.5, 0, 0.5], ["Hg", "3a", 0, 0, 0], ["F", "18h", 0.1267, 0.8733, 0.1707], ["F", "18h", 0.1583, 0.8417, 0.9387]]}}, "notes_on_the_results": {"notes": ["The crystal's relaxation began in space group R-3m with 18 atoms in the primitive cell, and didn't keep that symmetry.", "Through its 6 F, each Cu shares corners with 4 Cu (Cu–F–Cu 145 to 146°) and 2 Hg. Through its 6 F, Hg shares corners with 6 Cu. That count leaves out Cs.", "The magnetic order is undecided, since the lowest states are too close to rank with confidence.", "A non-collinear magnetic order, of which none was calculated, is likely to be lower.", "Its Fermi level lies about 0.5 eV above a gap of about 0.3 eV, with 1 electron between them for every 18 atoms."]}, "run_times": {"relaxation_and_ground_state": ["The learned potential PET-MAD, first guess at the structure, which DFT may not use (18 atoms): 16 s on 4 vCPUs (AMD EPYC).", "r²SCAN single point, 3 runs (18 atoms): from 13 s (98 k-points, light settings) to 29 s (98 k-points, spin-polarised, light settings) on 4 vCPUs (Intel Xeon), summing to 62 s.", "r²SCAN single point, 11 runs (spin-polarised): from 12 s (36 atoms, 49 k-points, light settings) to 2.9 min (36 atoms, 200 k-points) on 16 vCPUs (Intel Xeon), summing to 8.2 min.", "r²SCAN relaxation, 3 runs (spin-polarised): from 24 s (18 atoms, 5×5×5 k-mesh, 6 steps) to 3.6 min (36 atoms, 108 k-points, 7 steps) on 16 vCPUs (Intel Xeon), summing to 5.2 min.", "r²SCAN single point with band energies, 3 runs (18 atoms, 400 k-points, spin-polarised): from 51 s (bands at 32 k-points) to 70 s (bands at 239 k-points) on 16 vCPUs (Intel Xeon), summing to 2.9 min.", "r²SCAN single point with density of states (18 atoms, 4×4×4 k-mesh, 8×8×8 k-mesh for the density of states, spin-polarised): 33 s on 16 vCPUs (Intel Xeon).", "r²SCAN+SOC single point with density of states (18 atoms, 4×4×4 k-mesh, 8×8×8 k-mesh for the density of states): 2.5 min on 16 vCPUs (Intel Xeon).", "Together these used 5.3 vCPU-hours."]}}